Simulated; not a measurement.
{"formula": "RbAl(SO4)2", "space_group": "P-3m1", "property": "band gap", "method": {"name": "HSE06, without phonons or spin–orbit coupling, but for the values that name the coupling", "program": "dft"}, "structure": {"cell": {"a": 4.993, "c": 7.994}, "sites": [["Rb", "1a", 0, 0, 0], ["Al", "1b", 0, 0, 0.5], ["S", "2d", "1/3", "2/3", 0.297], ["O", "2d", "1/3", "2/3", 0.1159], ["O", "6i", 0.1727, 0.8273, 0.359]], "relaxed_in": "r²SCAN", "starting_structure": "a calculated one from the Materials Cloud three-dimensional crystals database, as copied in the data set Massive Atomic Diversity"}, "values": {"band_gap_eV": 7.68, "gap_type": "direct", "valence_top_at": "Γ", "conduction_bottom_at": "Γ", "least_direct_gap_eV": 7.68, "band_gap_with_spin_orbit_eV": 7.67}, "ground_state": {"method": "r²SCAN", "program": "dft", "energy_above_hull_meV_per_atom": 35, "band_gap_eV": 6.49, "magnetic_order": "none"}, "notes_on_the_results": {"notes": ["The gap with spin–orbit coupling is HSE06's, less the 0.01 eV that the coupling takes from the gap in r²SCAN on this structure.", "The remaining notes are on the crystal's structure and ground state.", "The crystal lies 35 meV per atom above another structure of this formula, one from OQMD in space group P-3."], "on_the_method": {"known_error": "In our tests on 19 crystals other than halides to which it gave over 6 eV, HSE06 missed the measured gap, mostly an edge of absorption, by 0.65 eV on average, and was usually too narrow."}}, "run_times": {"this_property": ["HSE06 single point with band energies (12 atoms, 36 k-points, bands at 4 k-points): 16 s on 16 vCPUs (AMD EPYC).", "r²SCAN+SOC single point with band energies (12 atoms, 75 k-points, with a search for the band edges over many further k-points): 10 s on 16 vCPUs (AMD EPYC).", "Together these used 6.9 vCPU-minutes.", "Of these, the runs added for a study of the band edges with spin–orbit coupling (methods run: r²SCAN+SOC) used 2.7 vCPU-minutes.", "A calculation may also rest on runs that weren't added for it."]}}